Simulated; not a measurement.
{"formula": "Ag2SnSe3", "space_group": "Imm2", "property": "dielectric response", "method": {"name": "r²SCAN perturbation theory for the field, and r²SCAN+rVV10 finite displacements for the vibrations, at 0 K", "program": "dft", "known_error": "In our tests against measurements, in r²SCAN, electronic permittivities were typically 5% off (81 crystals)."}, "notes": ["HSE06, or a U, can also open a gap in a crystal that is really a metal, and an insulator's response then doesn't apply to it.", "The remaining notes are on the crystal's structure and ground state.", "The ground state's two gaps alone don't show whether spin–orbit coupling has inverted the bands.", "r²SCAN+rVV10 puts Cu's and Ag's filled d levels too high, so such a compound's gap is typically 0.6 to 1.1 eV too narrow, and can close."], "caution": "The crystal's structure or ground state is in some doubt; see the notes after the results.", "values": {"static_permittivity": null, "electronic_permittivity": null, "ionic_permittivity": null, "refractive_index": null, "principal_refractive_indices": null, "birefringence": null, "reflectance_below_the_gap": null, "electronic_polarisability_Å3_per_formula_unit": null, "static_permittivity_tensor": null, "electronic_permittivity_tensor": null, "born_charges_e": null, "infrared_active_frequencies_cm-1": null, "permittivity_that_each_adds": null, "other_optical_frequencies_cm-1": null, "highest_polar_longitudinal_frequency_cm-1": null}, "structure": {"cell": {"a": 4.211, "b": 12.637, "c": 6.164}, "sites": [["Ag", "4d", 0, 0.3357, 0], ["Sn", "2a", 0, 0, 0.0333], ["Se", "2b", 0, 0.5, 0.2702], ["Se", "4d", 0, 0.1678, 0.2505]], "relaxed_in": "r²SCAN+rVV10", "starting_structure": "a calculated one from the Open Quantum Materials Database"}, "ground_state": {"method": "r²SCAN+rVV10", "program": "dft", "energy_above_hull_meV_per_atom": 34, "magnetic_order": "none"}, "notes_on_the_results": {"notes": ["No permittivity is given. In r²SCAN+rVV10 the crystal has no gap, so it screens a steady field completely.", "The crystal has no gap in r²SCAN+rVV10, and a separate run found one of 0.11 eV in HSE06. Band gap in HSE06, with spin–orbit coupling: 0.09 eV, against 0.11 eV without it.", "The remaining notes are on the crystal's structure and ground state.", "Another structure of this formula, one built by analogy in space group Cc, lies 16 meV per atom below the crystal."]}}